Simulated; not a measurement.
{"formula": "Hf4GaBi", "space_group": "I422", "property": "Bader charges", "method": {"name": "r²SCAN, with Bader's analysis of the density", "program": "our DFT code", "known_error": "In our tests on over 100 crystals, our DFT code's and VASP's mean charges of an element differed by 0.01 e in the median, and by about 0.3 e at most, in perchlorates, where our DFT code's match a calculation with all the electrons."}, "notes": ["A Bader charge is not an oxidation state: in a salt it's usually smaller, and in an alloy it also counts how the atoms share the space.", "Our own script averages the atoms' charges, and gives any maximum of the density on a bond between two like atoms of a non-metal or metalloid to those atoms.", "Electrons between the atoms, as in an electride, count as an atom's unless the density has a maximum there.", "The values leave out spin–orbit coupling."], "structure": {"cell": {"a": 6.83, "c": 5.484}, "sites": [["Hf", "8j", 0.3499, 0.8499, 0.25], ["Ga", "2a", 0, 0, 0], ["Bi", "2b", 0, 0, 0.5]], "relaxed_in": "r²SCAN", "starting_structure": "a calculated one from the Open Quantum Materials Database"}, "values": {"mean_charges_e": {"Hf": 0.73, "Ga": -1.4, "Bi": -1.53}, "mean_basin_volumes_Å3": {"Hf": 19.7, "Ga": 21.8, "Bi": 27.3}}, "ground_state": {"method": "r²SCAN", "program": "our DFT code", "energy_above_hull_meV_per_atom": 68, "magnetic_order": "none"}, "run_times": {"this_property": ["Our DFT code, r²SCAN single point with Bader charges (6 atoms, 9×9×9 k-mesh): 29 s on 4 vCPUs (AMD EPYC)."]}}